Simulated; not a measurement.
{"material": "amorphous Hf₀.₉Ca₀.₁O₁.₁₆N₀.₅ on 4H-SiC", "family": "amorphous insulators on GaN and silicon carbide", "design": {"channel": "4H-SiC", "host": "Hf", "guest": "Ca", "share": 0.1, "nitrogen": 0.3}, "what": "one periodic stack of amorphous Hf₀.₉Ca₀.₁O₁.₁₆N₀.₅ and 4H-SiC(0001), with two interfaces", "formula": "Ca4Hf34C120H24N22O51Si120", "method": "Quenched from the melt with the learned potential PET-MAD, and partly relaxed in r²SCAN with the channel's inner planes held. The barriers use this stack's line-up, HSE06 edges for the channel, and dielectric-dependent PBE0 edges for the vibrating glass. The channel is two mirrored halves, whose backs are capped with hydrogen and face each other across a gap.", "check_against_measurements": {"summary": "Barriers for holes were compared with 18 photoemission values from three groups, mostly of simple oxides on GaN. A change of insulator within one group's values was 0.63 eV off, against 1.03 eV for predicting no change, but among the metal oxides alone it was hardly better than predicting no change. Barriers for electrons failed the same check (1.6 eV off, no better than no change), and oxynitrides, the interface's own dipole and the other properties are unchecked.", "properties": {"barrier for holes": {"bar": "missed, with an error in a change of 0.63 eV, where 0.5 was allowed and predicting no change gives 1.03", "least_change_taken_as_resolved": "0.65 eV"}}, "failed": {"barrier for electrons": "an error in a change of 1.63 eV, against a bar of 0.50 and 1.60 for predicting no change"}}, "known_limit": "Against 12 measured cases on GaN and SiC, ten of this method's conduction edges were within about 0.8 eV, as often high as low. MgO's was about 3 eV too low, and that of an oxide of Al and Ti 1.5 eV too high. So a change in the barrier for electrons between insulators was no better than predicting none.", "caveats": ["By our own rule, a cell is partly crystallised if its cations' strongest Bragg peak is over half a perfect crystal's. Glassy ones have 0.15 to 0.4 of it, and some lie between.", "The hybrid's gaps of these glasses can miss those of real films by about 2 eV either way. Silica's is 9.9 eV against a measured 8.9 (Afanas'ev and Stesmans, 2000), and MgO's barriers on GaN are 2.3 eV for holes and 0.1 for electrons, against a measured 1.2 and 2.8 (Supardan and colleagues, 2019)."], "against_photoemission": "This very pair wasn't compared. In the check's HfO₂ on 4H-SiC, the insulator's conduction edge over the channel's valence edge is 0.23 eV above one group's measured value, and the barrier for holes is 0.57 eV above one group's measured value. Nitrogen moves the valence edge, and this design may miss by another amount.", "quench_ps": 13.8, "partly_crystallised": false, "strongest_bragg_peak_of_the_cations": 0.415, "barriers_ev": {"electrons": -0.456, "holes": 1.557}, "r2scan_gap_at_one_k_point_ev": 1.728, "largest_force_left_ev_angstrom": 0.089, "structure_from_learned_potential": {"lattice_angstrom": [[9.228, 5.328, 0.0], [-9.228, 5.328, 0.0], [0.0, 0.0, 45.947]], "sites_fractional": [["Si", 0.0016, 0.5077, 0.5971], ["Si", 0.1691, 0.8461, 0.5955], ["Si", 0.0028, 0.0069, 0.5967], ["Si", 0.1646, 0.3378, 0.5959], ["Si", 0.3354, 0.6686, 0.596], ["Si", 0.337, 0.1753, 0.5931], ["Si", 0.5037, 0.504, 0.597], ["Si", 0.6684, 0.8365, 0.5968], ["Si", 0.4995, 0.0011, 0.5971], ["Si", 0.6641, 0.3323, 0.5968], ["Si", 0.8329, 0.6702, 0.5972], ["Si", 0.8299, 0.1717, 0.5971], ["C", 0.1694, 0.6744, 0.5835], ["C", 0.336, 0.0057, 0.582], ["C", 0.166, 0.1716, 0.5822], ["C", 0.3348, 0.5015, 0.5831], ["C", 0.5012, 0.835, 0.583], ["C", 0.5044, 0.341, 0.5819], ["C", 0.6679, 0.6701, 0.5833], ["C", 0.8344, 0.005, 0.5835], ["C", 0.6647, 0.1676, 0.5825], ["C", 0.8324, 0.5029, 0.5838], ["C", 0.9982, 0.8373, 0.5829], ["C", 0.9985, 0.3381, 0.5831], ["Si", 0.1672, 0.6681, 0.5419], ["Si", 0.3341, 0.0005, 0.5412], ["Si", 0.1658, 0.1673, 0.5413], ["Si", 0.3338, 0.5001, 0.5417], ["Si", 0.5004, 0.8337, 0.5418], ["Si", 0.5014, 0.3352, 0.5412], ["Si", 0.6669, 0.667, 0.5419], ["Si", 0.8334, 0.0009, 0.542], ["Si", 0.6663, 0.1667, 0.5417], ["Si", 0.833, 0.5003, 0.5421], ["Si", 0.9991, 0.8338, 0.5417], ["Si", 0.9993, 0.334, 0.5419], ["C", 0.1667, 0.5, 0.528], ["C", 0.3333, 0.8333, 0.528], ["C", 0.1667, 1.0, 0.528], ["C", 0.3333, 0.3333, 0.528], ["C", 0.5, 0.6667, 0.528], ["C", 0.5, 0.1667, 0.528], ["C", 0.6667, 0.5, 0.528], ["C", 0.8333, 0.8333, 0.528], ["C", 0.6667, 1.0, 0.528], ["C", 0.8333, 0.3333, 0.528], ["C", 0.0, 0.6667, 0.528], ["C", 0.0, 0.1667, 0.528], ["Si", 0.1667, 0.5, 0.4868], ["Si", 0.3333, 0.8333, 0.4868], ["Si", 0.1667, 1.0, 0.4868], ["Si", 0.3333, 0.3333, 0.4868], ["Si", 0.5, 0.6667, 0.4868], ["Si", 0.5, 0.1667, 0.4868], ["Si", 0.6667, 0.5, 0.4868], ["Si", 0.8333, 0.8333, 0.4868], ["Si", 0.6667, 1.0, 0.4868], ["Si", 0.8333, 0.3333, 0.4868], ["Si", 0.0, 0.6667, 0.4868], ["Si", 0.0, 0.1667, 0.4868], ["C", 0.1667, 0.6667, 0.4731], ["C", 0.3333, 0.0, 0.4731], ["C", 0.1667, 0.1667, 0.4731], ["C", 0.3333, 0.5, 0.4731], ["C", 0.5, 0.8333, 0.4731], ["C", 0.5, 0.3333, 0.4731], ["C", 0.6667, 0.6667, 0.4731], ["C", 0.8333, 0.0, 0.4731], ["C", 0.6667, 0.1667, 0.4731], ["C", 0.8333, 0.5, 0.4731], ["C", 0.0, 0.8333, 0.4731], ["C", 0.0, 0.3333, 0.4731], ["Si", 0.1667, 0.6667, 0.432], ["Si", 0.3333, 0.0, 0.432], ["Si", 0.1667, 0.1667, 0.432], ["Si", 0.3333, 0.5, 0.432], ["Si", 0.5, 0.8333, 0.432], ["Si", 0.5, 0.3333, 0.432], ["Si", 0.6667, 0.6667, 0.432], ["Si", 0.8333, 0.0, 0.432], ["Si", 0.6667, 0.1667, 0.432], ["Si", 0.8333, 0.5, 0.432], ["Si", 0.0, 0.8333, 0.432], ["Si", 0.0, 0.3333, 0.432], ["C", 1.0, 0.5, 0.4185], ["C", 0.1667, 0.8333, 0.4185], ["C", 0.0, 0.0, 0.4185], ["C", 0.1667, 0.3333, 0.4185], ["C", 0.3333, 0.6667, 0.4185], ["C", 0.3333, 0.1667, 0.4185], ["C", 0.5, 0.5, 0.4185], ["C", 0.6667, 0.8333, 0.4185], ["C", 0.5, 1.0, 0.4185], ["C", 0.6667, 0.3333, 0.4185], ["C", 0.8333, 0.6667, 0.4185], ["C", 0.8333, 0.1667, 0.4185], ["Si", 1.0, 0.5, 0.3772], ["Si", 0.1667, 0.8333, 0.3772], ["Si", 0.0, 0.0, 0.3772], ["Si", 0.1667, 0.3333, 0.3772], ["Si", 0.3333, 0.6667, 0.3772], ["Si", 0.3333, 0.1667, 0.3772], ["Si", 0.5, 0.5, 0.3772], ["Si", 0.6667, 0.8333, 0.3772], ["Si", 0.5, 1.0, 0.3772], ["Si", 0.6667, 0.3333, 0.3772], ["Si", 0.8333, 0.6667, 0.3772], ["Si", 0.8333, 0.1667, 0.3772], ["C", 0.1667, 0.6667, 0.3635], ["C", 0.3333, 0.0, 0.3635], ["C", 0.1667, 0.1667, 0.3635], ["C", 0.3333, 0.5, 0.3635], ["C", 0.5, 0.8333, 0.3635], ["C", 0.5, 0.3333, 0.3635], ["C", 0.6667, 0.6667, 0.3635], ["C", 0.8333, 0.0, 0.3635], ["C", 0.6667, 0.1667, 0.3635], ["C", 0.8333, 0.5, 0.3635], ["C", 0.0, 0.8333, 0.3635], ["C", 0.0, 0.3333, 0.3635], ["H", 0.1667, 0.6667, 0.3402], ["H", 0.3333, 0.0, 0.3402], ["H", 0.1667, 0.1667, 0.3402], ["H", 0.3333, 0.5, 0.3402], ["H", 0.5, 0.8333, 0.3402], ["H", 0.5, 0.3333, 0.3402], ["H", 0.6667, 0.6667, 0.3402], ["H", 0.8333, 0.0, 0.3402], ["H", 0.6667, 0.1667, 0.3402], ["H", 0.8333, 0.5, 0.3402], ["H", 0.0, 0.8333, 0.3402], ["H", 0.0, 0.3333, 0.3402], ["Si", 0.9979, 0.5006, 0.9999], ["Si", 0.1689, 0.8325, 0.9981], ["Si", 0.0028, 0.0014, 0.9981], ["Si", 0.1619, 0.3312, 0.0009], ["Si", 0.3307, 0.6652, 0.0008], ["Si", 0.3342, 0.166, 0.9987], ["Si", 0.4961, 0.501, 0.9994], ["Si", 0.6646, 0.8326, 0.9992], ["Si", 0.5, 0.0008, 0.0002], ["Si", 0.6646, 0.334, 0.9997], ["Si", 0.8312, 0.666, 0.0006], ["Si", 0.8337, 0.1632, 0.0002], ["C", 0.1652, 0.6666, 0.0134], ["C", 0.3324, 0.9989, 0.0132], ["C", 0.1671, 0.1655, 0.0132], ["C", 0.3308, 0.4993, 0.0141], ["C", 0.4985, 0.833, 0.0135], ["C", 0.4983, 0.3341, 0.0132], ["C", 0.6646, 0.6667, 0.0135], ["C", 0.8343, 0.9973, 0.0132], ["C", 0.667, 0.167, 0.0135], ["C", 0.8314, 0.4999, 0.014], ["C", 0.0016, 0.8337, 0.0121], ["C", 0.9964, 0.3328, 0.0143], ["Si", 0.1663, 0.6668, 0.0546], ["Si", 0.3329, 0.9997, 0.0544], ["Si", 0.1668, 0.1661, 0.0544], ["Si", 0.3331, 0.4999, 0.0549], ["Si", 0.4998, 0.8333, 0.0547], ["Si", 0.4995, 0.3335, 0.0544], ["Si", 0.6662, 0.6667, 0.0546], ["Si", 0.8338, 0.9995, 0.0544], ["Si", 0.6668, 0.1669, 0.0546], ["Si", 0.8328, 0.4997, 0.0548], ["Si", 0.0007, 0.8339, 0.0541], ["Si", 0.9991, 0.3333, 0.0549], ["C", 0.1667, 0.5, 0.0684], ["C", 0.3333, 0.8333, 0.0684], ["C", 0.1667, 1.0, 0.0684], ["C", 0.3333, 0.3333, 0.0684], ["C", 0.5, 0.6667, 0.0684], ["C", 0.5, 0.1667, 0.0684], ["C", 0.6667, 0.5, 0.0684], ["C", 0.8333, 0.8333, 0.0684], ["C", 0.6667, 1.0, 0.0684], ["C", 0.8333, 0.3333, 0.0684], ["C", 0.0, 0.6667, 0.0684], ["C", 0.0, 0.1667, 0.0684], ["Si", 0.1667, 0.5, 0.1096], ["Si", 0.3333, 0.8333, 0.1096], ["Si", 0.1667, 1.0, 0.1096], ["Si", 0.3333, 0.3333, 0.1096], ["Si", 0.5, 0.6667, 0.1096], ["Si", 0.5, 0.1667, 0.1096], ["Si", 0.6667, 0.5, 0.1096], ["Si", 0.8333, 0.8333, 0.1096], ["Si", 0.6667, 1.0, 0.1096], ["Si", 0.8333, 0.3333, 0.1096], ["Si", 0.0, 0.6667, 0.1096], ["Si", 0.0, 0.1667, 0.1096], ["C", 0.1667, 0.6667, 0.1233], ["C", 0.3333, 0.0, 0.1233], ["C", 0.1667, 0.1667, 0.1233], ["C", 0.3333, 0.5, 0.1233], ["C", 0.5, 0.8333, 0.1233], ["C", 0.5, 0.3333, 0.1233], ["C", 0.6667, 0.6667, 0.1233], ["C", 0.8333, 0.0, 0.1233], ["C", 0.6667, 0.1667, 0.1233], ["C", 0.8333, 0.5, 0.1233], ["C", 0.0, 0.8333, 0.1233], ["C", 0.0, 0.3333, 0.1233], ["Si", 0.1667, 0.6667, 0.1644], ["Si", 0.3333, 0.0, 0.1644], ["Si", 0.1667, 0.1667, 0.1644], ["Si", 0.3333, 0.5, 0.1644], ["Si", 0.5, 0.8333, 0.1644], ["Si", 0.5, 0.3333, 0.1644], ["Si", 0.6667, 0.6667, 0.1644], ["Si", 0.8333, 0.0, 0.1644], ["Si", 0.6667, 0.1667, 0.1644], ["Si", 0.8333, 0.5, 0.1644], ["Si", 0.0, 0.8333, 0.1644], ["Si", 0.0, 0.3333, 0.1644], ["C", 1.0, 0.5, 0.178], ["C", 0.1667, 0.8333, 0.178], ["C", 0.0, 0.0, 0.178], ["C", 0.1667, 0.3333, 0.178], ["C", 0.3333, 0.6667, 0.178], ["C", 0.3333, 0.1667, 0.178], ["C", 0.5, 0.5, 0.178], ["C", 0.6667, 0.8333, 0.178], ["C", 0.5, 1.0, 0.178], ["C", 0.6667, 0.3333, 0.178], ["C", 0.8333, 0.6667, 0.178], ["C", 0.8333, 0.1667, 0.178], ["Si", 1.0, 0.5, 0.2192], ["Si", 0.1667, 0.8333, 0.2192], ["Si", 0.0, 0.0, 0.2192], ["Si", 0.1667, 0.3333, 0.2192], ["Si", 0.3333, 0.6667, 0.2192], ["Si", 0.3333, 0.1667, 0.2192], ["Si", 0.5, 0.5, 0.2192], ["Si", 0.6667, 0.8333, 0.2192], ["Si", 0.5, 1.0, 0.2192], ["Si", 0.6667, 0.3333, 0.2192], ["Si", 0.8333, 0.6667, 0.2192], ["Si", 0.8333, 0.1667, 0.2192], ["C", 0.1667, 0.6667, 0.2329], ["C", 0.3333, 0.0, 0.2329], ["C", 0.1667, 0.1667, 0.2329], ["C", 0.3333, 0.5, 0.2329], ["C", 0.5, 0.8333, 0.2329], ["C", 0.5, 0.3333, 0.2329], ["C", 0.6667, 0.6667, 0.2329], ["C", 0.8333, 0.0, 0.2329], ["C", 0.6667, 0.1667, 0.2329], ["C", 0.8333, 0.5, 0.2329], ["C", 0.0, 0.8333, 0.2329], ["C", 0.0, 0.3333, 0.2329], ["H", 0.1667, 0.6667, 0.2562], ["H", 0.3333, 0.0, 0.2562], ["H", 0.1667, 0.1667, 0.2562], ["H", 0.3333, 0.5, 0.2562], ["H", 0.5, 0.8333, 0.2562], ["H", 0.5, 0.3333, 0.2562], ["H", 0.6667, 0.6667, 0.2562], ["H", 0.8333, 0.0, 0.2562], ["H", 0.6667, 0.1667, 0.2562], ["H", 0.8333, 0.5, 0.2562], ["H", 0.0, 0.8333, 0.2562], ["H", 0.0, 0.3333, 0.2562], ["O", 0.9766, 0.1729, 0.6847], ["Hf", 0.2774, 0.7609, 0.9301], ["O", 0.1791, 0.1319, 0.8585], ["N", 0.4985, 0.6584, 0.6819], ["Hf", 0.4872, 0.4293, 0.8132], ["Hf", 0.0814, 0.1928, 0.8297], ["O", 0.1598, 0.8711, 0.6312], ["O", 0.1748, 0.8264, 0.962], ["Hf", 0.3332, 0.4686, 0.6612], ["O", 0.2277, 0.2974, 0.9111], ["O", 0.8134, 0.423, 0.8536], ["N", 0.2288, 0.7659, 0.6786], ["Hf", 0.0351, 0.697, 0.6561], ["O", 0.1611, 0.3508, 0.6321], ["Hf", 0.2879, 0.104, 0.7867], ["O", 0.0273, 0.3337, 0.8463], ["O", 0.9719, 0.5098, 0.7341], ["Ca", 0.9817, 0.8079, 0.933], ["Hf", 0.6676, 0.9786, 0.9337], ["O", 0.9779, 0.548, 0.8045], ["O", 0.6419, 0.2173, 0.7245], ["O", 0.1705, 0.4831, 0.6848], ["O", 0.9761, 0.3192, 0.9132], ["Hf", 0.8418, 0.0105, 0.6565], ["O", 0.0211, 0.2882, 0.7903], ["O", 0.6413, 0.9788, 0.6816], ["Hf", 0.8432, 0.0668, 0.7764], ["O", 0.9236, 0.7519, 0.8532], ["N", 0.2877, 0.282, 0.6834], ["N", 0.2615, 0.2822, 0.8031], ["N", 0.507, 0.4318, 0.8565], ["Hf", 0.4317, 0.8197, 0.6621], ["N", 0.4175, 0.0028, 0.7675], ["Hf", 0.4799, 0.1449, 0.934], ["O", 0.3462, 0.1583, 0.9634], ["N", 0.4919, 0.5108, 0.9617], ["Hf", 0.673, 0.6761, 0.7685], ["O", 0.1042, 0.9847, 0.6963], ["O", 0.227, 0.633, 0.7695], ["N", 0.1367, 0.8003, 0.7338], ["Hf", 0.0183, 0.1689, 0.934], ["O", 0.6622, 0.4305, 0.7548], ["Ca", 0.1714, 0.9106, 0.8664], ["O", 0.8232, 0.6603, 0.9647], ["Hf", 0.1245, 0.1816, 0.7156], ["N", 0.6529, 0.8688, 0.763], ["Hf", 0.4366, 0.8181, 0.7666], ["Hf", 0.6228, 0.8206, 0.713], ["Hf", 0.9361, 0.8239, 0.7231], ["O", 0.5039, 0.0052, 0.9642], ["O", 0.125, 0.7444, 0.9017], ["O", 0.3407, 0.1909, 0.6278], ["Hf", 0.0277, 0.6514, 0.7666], ["O", 0.7063, 0.619, 0.8138], ["N", 0.663, 0.3366, 0.9618], ["Ca", 0.0615, 0.5013, 0.8834], ["O", 0.34, 0.0775, 0.8983], ["N", 0.4947, 0.9914, 0.6341], ["Hf", 0.6248, 0.1655, 0.6615], ["O", 0.9887, 0.5003, 0.9643], ["O", 0.8441, 0.0009, 0.9138], ["O", 0.4164, 0.0878, 0.6841], ["N", 0.0079, 0.5225, 0.6344], ["N", 0.8243, 0.1756, 0.6351], ["Hf", 0.3059, 0.4743, 0.9409], ["Hf", 0.6836, 0.6345, 0.669], ["O", 0.6791, 0.8367, 0.6328], ["Hf", 0.7394, 0.5551, 0.8625], ["O", 0.648, 0.3114, 0.6321], ["O", 0.3217, 0.6567, 0.9646], ["O", 0.2621, 0.5849, 0.9105], ["O", 0.8962, 0.6569, 0.6912], ["O", 0.5207, 0.3378, 0.9137], ["Hf", 0.1989, 0.6471, 0.7139], ["O", 0.0122, 0.0074, 0.9619], ["Ca", 0.4568, 0.4102, 0.7257], ["O", 0.6187, 0.4442, 0.6884], ["Hf", 0.23, 0.4351, 0.7766], ["N", 0.7477, 0.1893, 0.7908], ["O", 0.657, 0.8388, 0.9638], ["Hf", 0.322, 0.9899, 0.7252], ["N", 0.9049, 0.755, 0.7685], ["Hf", 0.6066, 0.2157, 0.7673], ["O", 0.8092, 0.8532, 0.6862], ["O", 0.0097, 0.0197, 0.6331], ["Hf", 0.8876, 0.3528, 0.8195], ["Hf", 0.6525, 0.502, 0.941], ["O", 0.82, 0.3399, 0.6819], ["O", 0.2154, 0.3771, 0.7367], ["Hf", 0.3561, 0.2663, 0.8845], ["Hf", 0.7658, 0.4333, 0.7149], ["O", 0.9449, 0.0295, 0.7402], ["O", 0.1483, 0.9242, 0.81], ["N", 0.6932, 0.6765, 0.7253], ["N", 0.4156, 0.8015, 0.7236], ["O", 0.6704, 0.169, 0.9178], ["O", 0.8346, 0.6736, 0.6341], ["N", 0.9123, 0.0039, 0.8117], ["N", 0.8357, 0.1537, 0.9624], ["N", 0.1479, 0.3265, 0.9644], ["Hf", 0.2531, 0.0951, 0.6634], ["Hf", 0.9864, 0.3512, 0.6599], ["O", 0.3455, 0.6598, 0.632], ["O", 0.4672, 0.8915, 0.914], ["O", 0.5112, 0.5118, 0.6337], ["O", 0.7734, 0.6044, 0.9045], ["Hf", 0.9286, 0.821, 0.8129], ["Hf", 0.8407, 0.3217, 0.9424], ["N", 0.2764, 0.1403, 0.7436], ["O", 0.4934, 0.2513, 0.8002], ["N", 0.4539, 0.5548, 0.7799]]}, "structure_after_r2scan": {"lattice_angstrom": [[9.228, 5.328, 0.0], [-9.228, 5.328, 0.0], [0.0, 0.0, 45.947]], "sites_fractional": [["Si", 0.002, 0.5044, 0.5975], ["Si", 0.1693, 0.8432, 0.5955], ["Si", 0.0018, 0.0026, 0.5963], ["Si", 0.1655, 0.3343, 0.5957], ["Si", 0.3358, 0.6651, 0.596], ["Si", 0.3362, 0.172, 0.5935], ["Si", 0.5044, 0.5005, 0.5971], ["Si", 0.6669, 0.8334, 0.5966], ["Si", 0.499, 0.9979, 0.597], ["Si", 0.6644, 0.3292, 0.5969], ["Si", 0.833, 0.667, 0.5973], ["Si", 0.8301, 0.1675, 0.5972], ["C", 0.1698, 0.6718, 0.5838], ["C", 0.3358, 0.0035, 0.582], ["C", 0.1659, 0.1684, 0.5822], ["C", 0.3353, 0.4986, 0.583], ["C", 0.5005, 0.8322, 0.5827], ["C", 0.5041, 0.3374, 0.582], ["C", 0.668, 0.6675, 0.5835], ["C", 0.8338, 0.0015, 0.5833], ["C", 0.6652, 0.165, 0.5826], ["C", 0.8326, 0.5001, 0.584], ["C", 0.9983, 0.8339, 0.5829], ["C", 0.9991, 0.3353, 0.5834], ["Si", 0.1672, 0.6677, 0.542], ["Si", 0.334, 0.0002, 0.5413], ["Si", 0.1658, 0.1668, 0.5413], ["Si", 0.334, 0.4995, 0.5417], ["Si", 0.5002, 0.8333, 0.5417], ["Si", 0.5013, 0.3346, 0.5413], ["Si", 0.6669, 0.6665, 0.5419], ["Si", 0.8332, 0.0003, 0.5419], ["Si", 0.6663, 0.1661, 0.5418], ["Si", 0.8329, 0.4997, 0.5422], ["Si", 0.999, 0.8331, 0.5417], ["Si", 0.9993, 0.3335, 0.5419], ["C", 0.1667, 0.5, 0.528], ["C", 0.3333, 0.8333, 0.528], ["C", 0.1667, 1.0, 0.528], ["C", 0.3333, 0.3333, 0.528], ["C", 0.5, 0.6667, 0.528], ["C", 0.5, 0.1667, 0.528], ["C", 0.6667, 0.5, 0.528], ["C", 0.8333, 0.8333, 0.528], ["C", 0.6667, 1.0, 0.528], ["C", 0.8333, 0.3333, 0.528], ["C", 0.0, 0.6667, 0.528], ["C", 0.0, 0.1667, 0.528], ["Si", 0.1667, 0.5, 0.4868], ["Si", 0.3333, 0.8333, 0.4868], ["Si", 0.1667, 1.0, 0.4868], ["Si", 0.3333, 0.3333, 0.4868], ["Si", 0.5, 0.6667, 0.4868], ["Si", 0.5, 0.1667, 0.4868], ["Si", 0.6667, 0.5, 0.4868], ["Si", 0.8333, 0.8333, 0.4868], ["Si", 0.6667, 1.0, 0.4868], ["Si", 0.8333, 0.3333, 0.4868], ["Si", 0.0, 0.6667, 0.4868], ["Si", 0.0, 0.1667, 0.4868], ["C", 0.1667, 0.6667, 0.4731], ["C", 0.3333, 0.0, 0.4731], ["C", 0.1667, 0.1667, 0.4731], ["C", 0.3333, 0.5, 0.4731], ["C", 0.5, 0.8333, 0.4731], ["C", 0.5, 0.3333, 0.4731], ["C", 0.6667, 0.6667, 0.4731], ["C", 0.8333, 0.0, 0.4731], ["C", 0.6667, 0.1667, 0.4731], ["C", 0.8333, 0.5, 0.4731], ["C", 0.0, 0.8333, 0.4731], ["C", 0.0, 0.3333, 0.4731], ["Si", 0.1667, 0.6667, 0.432], ["Si", 0.3333, 0.0, 0.432], ["Si", 0.1667, 0.1667, 0.432], ["Si", 0.3333, 0.5, 0.432], ["Si", 0.5, 0.8333, 0.432], ["Si", 0.5, 0.3333, 0.432], ["Si", 0.6667, 0.6667, 0.432], ["Si", 0.8333, 0.0, 0.432], ["Si", 0.6667, 0.1667, 0.432], ["Si", 0.8333, 0.5, 0.432], ["Si", 0.0, 0.8333, 0.432], ["Si", 0.0, 0.3333, 0.432], ["C", 1.0, 0.5, 0.4185], ["C", 0.1667, 0.8333, 0.4185], ["C", 0.0, 0.0, 0.4185], ["C", 0.1667, 0.3333, 0.4185], ["C", 0.3333, 0.6667, 0.4185], ["C", 0.3333, 0.1667, 0.4185], ["C", 0.5, 0.5, 0.4185], ["C", 0.6667, 0.8333, 0.4185], ["C", 0.5, 1.0, 0.4185], ["C", 0.6667, 0.3333, 0.4185], ["C", 0.8333, 0.6667, 0.4185], ["C", 0.8333, 0.1667, 0.4185], ["Si", 1.0, 0.5, 0.3772], ["Si", 0.1667, 0.8333, 0.3772], ["Si", 0.0, 0.0, 0.3772], ["Si", 0.1667, 0.3333, 0.3772], ["Si", 0.3333, 0.6667, 0.3772], ["Si", 0.3333, 0.1667, 0.3772], ["Si", 0.5, 0.5, 0.3772], ["Si", 0.6667, 0.8333, 0.3772], ["Si", 0.5, 1.0, 0.3772], ["Si", 0.6667, 0.3333, 0.3772], ["Si", 0.8333, 0.6667, 0.3772], ["Si", 0.8333, 0.1667, 0.3772], ["C", 0.1667, 0.6667, 0.3635], ["C", 0.3333, 0.0, 0.3635], ["C", 0.1667, 0.1667, 0.3635], ["C", 0.3333, 0.5, 0.3635], ["C", 0.5, 0.8333, 0.3635], ["C", 0.5, 0.3333, 0.3635], ["C", 0.6667, 0.6667, 0.3635], ["C", 0.8333, 0.0, 0.3635], ["C", 0.6667, 0.1667, 0.3635], ["C", 0.8333, 0.5, 0.3635], ["C", 0.0, 0.8333, 0.3635], ["C", 0.0, 0.3333, 0.3635], ["H", 0.1667, 0.6667, 0.3402], ["H", 0.3333, 0.0, 0.3402], ["H", 0.1667, 0.1667, 0.3402], ["H", 0.3333, 0.5, 0.3402], ["H", 0.5, 0.8333, 0.3402], ["H", 0.5, 0.3333, 0.3402], ["H", 0.6667, 0.6667, 0.3402], ["H", 0.8333, 0.0, 0.3402], ["H", 0.6667, 0.1667, 0.3402], ["H", 0.8333, 0.5, 0.3402], ["H", 0.0, 0.8333, 0.3402], ["H", 0.0, 0.3333, 0.3402], ["Si", 0.9981, 0.4992, 0.0002], ["Si", 0.1693, 0.831, 0.9986], ["Si", 0.0025, 0.0, 0.9986], ["Si", 0.1625, 0.3299, 0.0011], ["Si", 0.3309, 0.6631, 0.001], ["Si", 0.3337, 0.1646, 0.9994], ["Si", 0.4971, 0.4999, 0.9998], ["Si", 0.6648, 0.832, 0.9995], ["Si", 0.4997, 0.9991, 0.0005], ["Si", 0.6646, 0.3328, 0.0001], ["Si", 0.8313, 0.6649, 0.0007], ["Si", 0.834, 0.1627, 0.0004], ["C", 0.1655, 0.6651, 0.0135], ["C", 0.3325, 0.9977, 0.0134], ["C", 0.1669, 0.1643, 0.0134], ["C", 0.3312, 0.498, 0.0142], ["C", 0.4983, 0.8315, 0.0135], ["C", 0.4984, 0.3328, 0.0135], ["C", 0.6653, 0.6664, 0.0136], ["C", 0.8342, 0.9968, 0.0133], ["C", 0.667, 0.1658, 0.0134], ["C", 0.8318, 0.4992, 0.014], ["C", 0.0016, 0.8325, 0.0121], ["C", 0.9971, 0.332, 0.0142], ["Si", 0.1663, 0.6665, 0.0547], ["Si", 0.3329, 0.9993, 0.0545], ["Si", 0.1667, 0.1659, 0.0545], ["Si", 0.3331, 0.4995, 0.055], ["Si", 0.4996, 0.833, 0.0547], ["Si", 0.4996, 0.3332, 0.0546], ["Si", 0.6662, 0.6666, 0.0546], ["Si", 0.8338, 0.9994, 0.0545], ["Si", 0.6669, 0.1668, 0.0546], ["Si", 0.8328, 0.4995, 0.0548], ["Si", 0.0006, 0.8335, 0.0541], ["Si", 0.9991, 0.333, 0.0549], ["C", 0.1667, 0.5, 0.0684], ["C", 0.3333, 0.8333, 0.0684], ["C", 0.1667, 1.0, 0.0684], ["C", 0.3333, 0.3333, 0.0684], ["C", 0.5, 0.6667, 0.0684], ["C", 0.5, 0.1667, 0.0684], ["C", 0.6667, 0.5, 0.0684], ["C", 0.8333, 0.8333, 0.0684], ["C", 0.6667, 1.0, 0.0684], ["C", 0.8333, 0.3333, 0.0684], ["C", 0.0, 0.6667, 0.0684], ["C", 0.0, 0.1667, 0.0684], ["Si", 0.1667, 0.5, 0.1096], ["Si", 0.3333, 0.8333, 0.1096], ["Si", 0.1667, 1.0, 0.1096], ["Si", 0.3333, 0.3333, 0.1096], ["Si", 0.5, 0.6667, 0.1096], ["Si", 0.5, 0.1667, 0.1096], ["Si", 0.6667, 0.5, 0.1096], ["Si", 0.8333, 0.8333, 0.1096], ["Si", 0.6667, 1.0, 0.1096], ["Si", 0.8333, 0.3333, 0.1096], ["Si", 0.0, 0.6667, 0.1096], ["Si", 0.0, 0.1667, 0.1096], ["C", 0.1667, 0.6667, 0.1233], ["C", 0.3333, 0.0, 0.1233], ["C", 0.1667, 0.1667, 0.1233], ["C", 0.3333, 0.5, 0.1233], ["C", 0.5, 0.8333, 0.1233], ["C", 0.5, 0.3333, 0.1233], ["C", 0.6667, 0.6667, 0.1233], ["C", 0.8333, 0.0, 0.1233], ["C", 0.6667, 0.1667, 0.1233], ["C", 0.8333, 0.5, 0.1233], ["C", 0.0, 0.8333, 0.1233], ["C", 0.0, 0.3333, 0.1233], ["Si", 0.1667, 0.6667, 0.1644], ["Si", 0.3333, 0.0, 0.1644], ["Si", 0.1667, 0.1667, 0.1644], ["Si", 0.3333, 0.5, 0.1644], ["Si", 0.5, 0.8333, 0.1644], ["Si", 0.5, 0.3333, 0.1644], ["Si", 0.6667, 0.6667, 0.1644], ["Si", 0.8333, 0.0, 0.1644], ["Si", 0.6667, 0.1667, 0.1644], ["Si", 0.8333, 0.5, 0.1644], ["Si", 0.0, 0.8333, 0.1644], ["Si", 0.0, 0.3333, 0.1644], ["C", 1.0, 0.5, 0.178], ["C", 0.1667, 0.8333, 0.178], ["C", 0.0, 0.0, 0.178], ["C", 0.1667, 0.3333, 0.178], ["C", 0.3333, 0.6667, 0.178], ["C", 0.3333, 0.1667, 0.178], ["C", 0.5, 0.5, 0.178], ["C", 0.6667, 0.8333, 0.178], ["C", 0.5, 1.0, 0.178], ["C", 0.6667, 0.3333, 0.178], ["C", 0.8333, 0.6667, 0.178], ["C", 0.8333, 0.1667, 0.178], ["Si", 1.0, 0.5, 0.2192], ["Si", 0.1667, 0.8333, 0.2192], ["Si", 0.0, 0.0, 0.2192], ["Si", 0.1667, 0.3333, 0.2192], ["Si", 0.3333, 0.6667, 0.2192], ["Si", 0.3333, 0.1667, 0.2192], ["Si", 0.5, 0.5, 0.2192], ["Si", 0.6667, 0.8333, 0.2192], ["Si", 0.5, 1.0, 0.2192], ["Si", 0.6667, 0.3333, 0.2192], ["Si", 0.8333, 0.6667, 0.2192], ["Si", 0.8333, 0.1667, 0.2192], ["C", 0.1667, 0.6667, 0.2329], ["C", 0.3333, 0.0, 0.2329], ["C", 0.1667, 0.1667, 0.2329], ["C", 0.3333, 0.5, 0.2329], ["C", 0.5, 0.8333, 0.2329], ["C", 0.5, 0.3333, 0.2329], ["C", 0.6667, 0.6667, 0.2329], ["C", 0.8333, 0.0, 0.2329], ["C", 0.6667, 0.1667, 0.2329], ["C", 0.8333, 0.5, 0.2329], ["C", 0.0, 0.8333, 0.2329], ["C", 0.0, 0.3333, 0.2329], ["H", 0.1667, 0.6667, 0.2562], ["H", 0.3333, 0.0, 0.2562], ["H", 0.1667, 0.1667, 0.2562], ["H", 0.3333, 0.5, 0.2562], ["H", 0.5, 0.8333, 0.2562], ["H", 0.5, 0.3333, 0.2562], ["H", 0.6667, 0.6667, 0.2562], ["H", 0.8333, 0.0, 0.2562], ["H", 0.6667, 0.1667, 0.2562], ["H", 0.8333, 0.5, 0.2562], ["H", 0.0, 0.8333, 0.2562], ["H", 0.0, 0.3333, 0.2562], ["O", 0.9786, 0.1621, 0.6843], ["Hf", 0.2799, 0.7553, 0.9308], ["O", 0.1762, 0.1148, 0.8586], ["N", 0.5015, 0.6425, 0.6827], ["Hf", 0.4912, 0.41, 0.8128], ["Hf", 0.0836, 0.1768, 0.8294], ["O", 0.1623, 0.8671, 0.6314], ["O", 0.1763, 0.8233, 0.9624], ["Hf", 0.3356, 0.4541, 0.6614], ["O", 0.225, 0.2914, 0.9105], ["O", 0.8157, 0.4089, 0.8535], ["N", 0.2333, 0.7584, 0.6785], ["Hf", 0.0376, 0.6921, 0.656], ["O", 0.1633, 0.3437, 0.632], ["Hf", 0.291, 0.0867, 0.7862], ["O", 0.0361, 0.3224, 0.8462], ["O", 0.9771, 0.4969, 0.7347], ["Ca", 0.9865, 0.8058, 0.934], ["Hf", 0.6688, 0.9773, 0.9339], ["O", 0.9861, 0.5311, 0.805], ["O", 0.6588, 0.2007, 0.7259], ["O", 0.1742, 0.4713, 0.6847], ["O", 0.9763, 0.3169, 0.9132], ["Hf", 0.8409, 0.9988, 0.6565], ["O", 0.0249, 0.2709, 0.7901], ["O", 0.6445, 0.9674, 0.6815], ["Hf", 0.8476, 0.052, 0.7765], ["O", 0.9295, 0.7381, 0.8531], ["N", 0.292, 0.2676, 0.6834], ["N", 0.2654, 0.265, 0.8031], ["N", 0.509, 0.4159, 0.8561], ["Hf", 0.4387, 0.8142, 0.6609], ["N", 0.4206, 0.9878, 0.7675], ["Hf", 0.4798, 0.1443, 0.9353], ["O", 0.3443, 0.156, 0.9641], ["N", 0.4935, 0.5076, 0.9621], ["Hf", 0.6767, 0.6639, 0.7688], ["O", 0.11, 0.9708, 0.6955], ["O", 0.2336, 0.6196, 0.7707], ["N", 0.1395, 0.7867, 0.7342], ["Hf", 0.018, 0.166, 0.9343], ["O", 0.6638, 0.4109, 0.7549], ["Ca", 0.1761, 0.8988, 0.8672], ["O", 0.8219, 0.6575, 0.9647], ["Hf", 0.1261, 0.1669, 0.7146], ["N", 0.6549, 0.8531, 0.7635], ["Hf", 0.4401, 0.8039, 0.7668], ["Hf", 0.6261, 0.8073, 0.7127], ["Hf", 0.9425, 0.8111, 0.7232], ["O", 0.5033, 0.003, 0.9644], ["O", 0.1255, 0.7362, 0.9024], ["O", 0.3399, 0.1861, 0.6282], ["Hf", 0.0349, 0.6379, 0.7674], ["O", 0.7104, 0.6043, 0.8142], ["N", 0.6621, 0.3347, 0.9619], ["Ca", 0.07, 0.4952, 0.8831], ["O", 0.3383, 0.0701, 0.8993], ["N", 0.4935, 0.9865, 0.6342], ["Hf", 0.6333, 0.1622, 0.6609], ["O", 0.9876, 0.496, 0.9645], ["O", 0.8441, 0.998, 0.9139], ["O", 0.4286, 0.0814, 0.685], ["N", 0.0107, 0.5175, 0.635], ["N", 0.824, 0.1671, 0.6352], ["Hf", 0.3091, 0.469, 0.9408], ["Hf", 0.6867, 0.6189, 0.6699], ["O", 0.6718, 0.8337, 0.6326], ["Hf", 0.7422, 0.5425, 0.8621], ["O", 0.6507, 0.3075, 0.6323], ["O", 0.3222, 0.6505, 0.9648], ["O", 0.2662, 0.5813, 0.9104], ["O", 0.9013, 0.644, 0.6916], ["O", 0.5134, 0.3346, 0.9144], ["Hf", 0.2022, 0.6371, 0.7134], ["O", 0.0107, 0.0054, 0.9623], ["Ca", 0.4592, 0.3936, 0.7261], ["O", 0.6245, 0.4292, 0.6896], ["Hf", 0.2338, 0.4192, 0.7765], ["N", 0.7506, 0.1699, 0.7923], ["O", 0.6587, 0.8393, 0.9641], ["Hf", 0.3278, 0.9731, 0.7248], ["N", 0.9071, 0.7364, 0.7685], ["Hf", 0.6121, 0.1969, 0.768], ["O", 0.8111, 0.8397, 0.6856], ["O", 0.0042, 0.0096, 0.6324], ["Hf", 0.8911, 0.3368, 0.8206], ["Hf", 0.6529, 0.4995, 0.9411], ["O", 0.8256, 0.3289, 0.6819], ["O", 0.2169, 0.3583, 0.7368], ["Hf", 0.3534, 0.2556, 0.8849], ["Hf", 0.7711, 0.4159, 0.7159], ["O", 0.9476, 0.0131, 0.7396], ["O", 0.1525, 0.9042, 0.8094], ["N", 0.6989, 0.6664, 0.7255], ["N", 0.4181, 0.7905, 0.724], ["O", 0.6685, 0.1662, 0.9181], ["O", 0.8368, 0.6688, 0.6342], ["N", 0.9172, 0.9873, 0.8111], ["N", 0.8369, 0.1552, 0.9623], ["N", 0.1512, 0.3244, 0.9644], ["Hf", 0.2636, 0.0806, 0.6634], ["Hf", 0.9917, 0.3428, 0.6593], ["O", 0.3476, 0.654, 0.6318], ["O", 0.4687, 0.8838, 0.9143], ["O", 0.5134, 0.5035, 0.6337], ["O", 0.773, 0.5919, 0.9038], ["Hf", 0.9331, 0.8048, 0.8129], ["Hf", 0.8405, 0.3212, 0.9418], ["N", 0.2797, 0.1232, 0.7433], ["O", 0.497, 0.2317, 0.8004], ["N", 0.458, 0.5357, 0.7793]]}, "definitions": "The barrier for holes is the channel's valence edge less the insulator's, and that for electrons is the insulator's conduction edge less the channel's. By our own rule, the glass's valence edge passes over one filled level for every 20 anions, which in oxides usually puts it 0.2 to 0.7 eV under the highest, and with nitrogen can put it further. Its conduction edge passes over up to as many empty levels that are spread over fewer than ten atoms.", "run_times": ["r²SCAN and HSE06 on the channel's crystal (8 atoms): 8 s on 16 vCPUs (Intel Xeon).", "melt, quench and vibrations of the glass with PET-MAD, 6 runs (106 atoms): 1,620 to 2,416 s each on 4 vCPUs (AMD EPYC).", "r²SCAN relaxation of the glass in the DFT code, 6 runs (106 atoms): 438 to 1,194 s each on 16 vCPUs (Intel Xeon).", "levels of the glass in the DFT code, once with HSE06 and twice with dielectric-dependent PBE0, 6 runs (106 atoms): 785 to 1,498 s each on 16 vCPUs (Intel Xeon).", "melt and quench of the insulator on the channel with PET-MAD, 10 runs (279 atoms): 1,269 to 1,679 s each on 16 vCPUs (AMD EPYC, Intel Xeon).", "r²SCAN relaxation of the stack in the DFT code, 10 runs (375 atoms): 412 to 892 s each on 16 vCPUs (Intel Xeon)."]}